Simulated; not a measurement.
{"formula": "PtSi", "space_group": "Pnma", "property": "dilute substitutional solute", "of": {"solute": "Cr"}, "method": {"name": "r²SCAN supercell, relaxed in a fixed cell and corrected for its strain", "program": "dft", "known_error": "In pure non-magnetic metals, plain r²SCAN missed 22 measured heats of solution by 0.13 eV on average and up to 0.5, 32 changes of volume by 0.6 Å³ and up to 3.8, with transition metals' the worst, and 18 bindings with a vacancy by 0.07 eV and up to 0.2, and all three heats at saturation were 0.3 to 0.7 eV too high; no compound was checked."}, "notes": ["One atom of Cr took the place of one of Pt or Si in a supercell of 64 atoms that repeats every 10.9 Å, and the atoms were relaxed in the fixed cell. Each of two unlike sites was calculated.", "No site between the atoms was calculated. Each relaxation kept its starting symmetry, so a lower form with less would have been missed. Zero-point motion and the entropy of vibrations are left out.", "The values leave out spin–orbit coupling."], "values": {"replaces": "Pt", "heat_of_solution_from_its_element_eV": -0.56, "chemical_potential_of_the_replaced_atom_for_that_heat_from_its_element_eV": -1.38, "heat_of_solution_at_saturation_eV": -0.08, "change_of_volume_Å3_per_solute_atom": -3.7, "solute_moment_μB": 1.8}, "structure": {"cell": {"a": 5.616, "b": 3.61, "c": 5.95}, "sites": [["Pt", "4c", 0.0069, 0.25, 0.1938], ["Si", "4c", 0.3223, 0.25, 0.9176]], "relaxed_in": "r²SCAN", "starting_structure": "a measured one from the Crystallography Open Database"}, "ground_state": {"method": "r²SCAN", "program": "dft", "energy_above_hull_meV_per_atom": 0, "magnetic_order": "none"}, "notes_on_the_results": {"notes": ["Its heat of solution on Pt is −0.56 eV, counted from antiferromagnetic bcc Cr (space group Im-3m), so dissolving it gives off heat. That is for the growth of the host that favours the solute most, with a chemical potential, counted from the element at 0 K, of −1.38 eV for Pt, in equilibrium with elemental Si. It would be 0.15 eV on Si, in the growth that favours each. At saturation the heat on Pt is −0.08 eV, with chemical potentials, counted from the elements at 0 K, of −0.15 eV for Cr and −1.05 eV for Pt, in equilibrium with solid Cr₅Si₃ (structure by analogy) and solid CrSi₂ from the Materials Project. With little or no cost even then, it may dissolve far beyond the dilute limit, or form a compound that isn't listed. r²SCAN puts the magnetic metal Cr too low in energy beside many of its compounds, so a heat that is counted from it may be some tenths of an eV too high, above all where the solute loses its moment.", "Relaxing moves the nearest atoms: 6 Si by 0.01 to 0.14 Å inwards; 2 Pt by 0.05 Å inwards on average. By the cell's stress and the host's bulk modulus, each atom of Cr would shrink the crystal by 3.7 Å³, or 24% of a mean atom's volume. The Cr has a moment of 1.80 μB. A real solute's may fluctuate or be screened, which this calculation can't show, and its size and heat depend on it."]}, "run_times": {"this_property": ["Choice of a supercell: 3 s on 16 vCPUs (Intel Xeon).", "r²SCAN single point, 3 runs (8 atoms, 1,152 k-points): 19 to 21 s each on 4 vCPUs (AMD EPYC), summing to 59 s.", "r²SCAN single point, 4 runs (64 atoms, spin-polarised): from 79 s (16 k-points) to 6.5 min (144 k-points) on 16 vCPUs (AMD EPYC), summing to 15 min.", "r²SCAN relaxation in a fixed cell, 6 runs (64 atoms, 16 k-points): from 38 s (4 steps) to 2.0 min (spin-polarised, 6 steps) on 16 vCPUs (AMD EPYC), summing to 7.9 min.", "Together these used 6.2 vCPU-hours.", "Its runs, timed or not, include those on the perfect crystal, but not any shared ones behind its elements' energies and its competing phases."]}}